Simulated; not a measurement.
{"formula": "Cs3GeAsSe5", "space_group": "P2_1/c", "property": "relaxed structure and formation energy", "method": {"name": "r²SCAN+rVV10", "program": "dft"}, "notes": ["A learned potential took the relaxation's first steps, and DFT finished it. No distortion of lower symmetry was looked for, except any that an order of spins or orbitals brings, so the crystal may be unstable against one.", "The hull is built from a list of measured and predicted phases of these elements, in the same method. Most of those were relaxed by a learned potential and then loosely by DFT, which in a few left the potential's cell as it was.", "A label such as Cs1 counts that element's sites, in the structure's order.", "Our list of phases has no other structure of this formula, so none was compared.", "The gap in r²SCAN+rVV10 is typically 20 to 30% too narrow, by our tests."], "values": {"formation_energy_eV_per_atom": -0.952, "energy_above_hull_meV_per_atom": 0, "cohesive_energy_eV_per_atom": 3.25, "band_gap_eV": 2.2, "gap_is_direct": true, "least_direct_gap_eV": 2.2, "density_g_per_cm3": 4.45, "volume_Å3_per_atom": 35.1, "magnetic_order": "none", "dimensions_of_bonding": 3, "is_polar": false, "nearest_neighbours_Å": {"Ge–Se": 2.3, "As–Se": 2.31, "Cs–Se": 3.55}, "neighbours": {"Cs1": "9 Se at 3.55 to 4.20 Å and 1 Ge at 3.94 Å", "Cs2": "9 Se at 3.55 to 4.24 Å, 3 As (1 at 3.83, 1 at 4.16 and 1 at 4.25 Å) and 2 Ge at 4.15 and 4.24 Å [1 more Se at 4.85 Å]", "Cs3": "7 Se at 3.59 to 3.86 Å and 1 As at 4.18 Å [1 more As at 4.82 Å]", "Ge": "4 Se at 2.30 to 2.45 Å [GeSe₄ tetrahedron, angles 103 to 119°]", "As": "3 Se (1 at 2.31, 1 at 2.47 and 1 at 2.50 Å) and 4 Cs at 3.83 to 4.25 Å", "Se1": "1 As at 2.31 Å and 5 Cs at 3.62 to 3.71 Å", "Se2": "1 Ge at 2.30 Å and 5 Cs at 3.55 to 4.02 Å", "Se3": "1 Ge at 2.43 Å, 1 As at 2.50 Å (Ge–Se–As 101°) and 4 Cs at 3.55 to 3.90 Å", "Se4": "1 Ge at 2.45 Å, 1 As at 2.47 Å (Ge–Se–As 97°) and 5 Cs at 3.58 to 4.24 Å", "Se5": "1 Ge at 2.31 Å and 6 Cs at 3.59 to 4.20 Å"}, "lowest_mixture_of_other_formulas": [{"formula": "Cs2GeSe3", "space_group": "C2/m", "share_of_atoms": 0.6, "formation_energy_eV_per_atom": -1.071, "structure_is_from": "the Materials Project"}, {"formula": "CsAsSe2", "space_group": "P2_1/c", "share_of_atoms": 0.4, "formation_energy_eV_per_atom": -0.763, "structure_is_from": "the Materials Project"}], "energy_above_that_mixture_meV_per_atom": -4}, "measured": ["Measured on Cs3AsGeSe5 (monoclinic): density 4.327 g/cm³ (X-ray density).", "Measured on Cs3AsGeSe5 (monoclinic): density 4.327 g/cm³ (calculated from X-ray cell)."], "structure": {"cell": {"a": 7.505, "b": 9.665, "c": 19.878, "beta": 103.14}, "sites": [["Cs", "4e", 0.0911, 0.1905, 0.4583], ["Cs", "4e", 0.1644, 0.0571, 0.2402], ["Cs", "4e", 0.3878, 0.7117, 0.4141], ["Ge", "4e", 0.4182, 0.71, 0.6281], ["As", "4e", 0.3316, 0.0459, 0.7024], ["Se", "4e", 0.0572, 0.1259, 0.6361], ["Se", "4e", 0.2378, 0.539, 0.5671], ["Se", "4e", 0.2829, 0.1149, 0.8183], ["Se", "4e", 0.2896, 0.7032, 0.223], ["Se", "4e", 0.4654, 0.5901, 0.0711]], "relaxed_in": "r²SCAN+rVV10", "before_relaxation": {"source": "a calculated one from the Materials Project", "space_group": "P2_1/c", "cell": {"a": 7.936, "b": 9.846, "c": 20.257, "beta": 102.91}, "sites": [["Cs", "4e", 0.0858, 0.1992, 0.4581], ["Cs", "4e", 0.1579, 0.0604, 0.2385], ["Cs", "4e", 0.3833, 0.7106, 0.4143], ["Ge", "4e", 0.4252, 0.7092, 0.6294], ["As", "4e", 0.329, 0.0416, 0.7004], ["Se", "4e", 0.0607, 0.1161, 0.6366], ["Se", "4e", 0.2497, 0.5402, 0.5694], ["Se", "4e", 0.2892, 0.1139, 0.8155], ["Se", "4e", 0.2969, 0.706, 0.2224], ["Se", "4e", 0.4816, 0.596, 0.0723]]}}, "notes_on_the_results": {"notes": ["Through its 4 Se, Ge shares corners with 2 As. Through its 3 Se, As shares corners with 2 Ge. That count leaves out Cs.", "The formation energy is relative to bcc Cs, diamond Ge, grey As and trigonal Se.", "The relaxed crystal is itself among the listed phases, one from the Materials Project, and the Materials Project or the COD lists a sample in its space group.", "No moments survive from a start with parallel spins.", "The band gap is direct, at a point near k = (0.16, 0.03, −0.28). Here k is in the reciprocal axes of the conventional cell."], "on_the_method": {"known_error": "On compounds with a large volume per atom in our tests, it missed measured formation enthalpies by 0.06 eV per atom and volumes by 1.7% on average. Its competing phases and elements may have used any of our builds. Put on one zero, their energies agreed within 0.13 meV per atom in nine of ten, but about one magnetic run in fifty ended in another state."}}, "run_times": {"relaxation_and_ground_state": ["The learned potential PET-MAD, first guess at the structure, which DFT may not use (40 atoms): 16 s on 4 vCPUs (AMD EPYC).", "r²SCAN+rVV10 single point (40 atoms, 9 k-points, spin-polarised): 14 s on 16 vCPUs (AMD EPYC).", "r²SCAN+rVV10 relaxation, 2 runs (40 atoms): 19 s (30 k-points, 2 steps) and 61 s (9 k-points, 9 steps) on 16 vCPUs.", "r²SCAN+rVV10 single point with band energies, 3 runs (40 atoms, 9 k-points): from 24 s (bands at 34 k-points) to 55 s (bands at 33 k-points) on 16 vCPUs, summing to 2.1 min.", "Together these used 59 vCPU-minutes."]}}